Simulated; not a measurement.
{"series": "C between two crystals of Ir(111)", "what_changes": "its amount", "about": "These values are gathered from the members' own records, and the series may have further members that aren't given here. A pair of members is compared in the methods that have both. The methods disagree on it if two put it in opposite orders, each by more than any stated margin, and it's otherwise too close to tell if one is within that margin. Signs are counted likewise. A percentage is null where the mean size is within the margin. Agreement between methods doesn't show that they're right.", "quantities": [{"quantity": "the specific resistance at 300 K, in fΩ m²", "methods_and_checks": ["Landauer transmission at zero bias between perfect leads, by plane-wave DFT, with every method on one structure. The value is 1/G − (1/G₁ + 1/G₂)/2, where G₁ and G₂ are the ballistic conductances of the two leads alone. A join with foreign atoms is in the lowest form that was found with the conductors' faces free to rearrange, and not as a process would leave it. Leads of one conductor are aligned or twinned, so their clean join has no ordinary grain boundary and little or no resistance, whereas two conductors' has its own. Its values can differ twofold between nearly tied forms, or between repeats. This method missed its lab check. On sharp joins of 27 pairs of elemental metals, the main method differed from the resistances measured in cold, mostly sputtered multilayers by a factor of 1.8 on average, with 16 too high, and several off by over threefold. A magnet counted by a quarter of the sum of its two spins' resistances. Without the 4 pairs that mix most in those samples the mean factor was 1.6. Where two pairs' measurements differ by over 75%, it ordered them rightly 83% of the time. Through a layer of h-BN it was many orders of magnitude under the one measurement, whose transferred sheet may not have been in clean contact. We found no usable measurement for a conducting liner, a residue or a compound's join."], "members": [{"member": "about 3 C atoms per nm²", "note": "It has 3.5 per nm². From the bottom up, the repeat's layers of atoms around the C are 9 Ir / 9 Ir / 8 Ir + 2 C (over 0.8 Å) / 9 Ir / 9 Ir, with 2.2, 2.3, 2.2 and 2.2 Å between their mean heights. Those foreign atoms have 1 bond to each other. The plane there that the fewest bonds between the leads' atoms cross has 89% as many as in the lower crystal, counting a bond as fading from 2.8 to 3.13 Å. Other forms, in r²SCAN: 0.17 (0.02 J/m² higher) and 0.181 (0.07 J/m² higher).", "r²SCAN": 0.162, "PBEsol": 0.158, "LAK": 0.169, "PBEsol+SOC": 0.178}, {"member": "about 7.5 C atoms per nm²", "note": "It has 6.9 per nm². From the bottom up, the repeat's layers of atoms around the C are 9 Ir / 9 Ir / 4 C / 9 Ir / 9 Ir, with 2.2, 1.4, 1.4 and 2.2 Å between their mean heights. The plane there that the fewest bonds between the leads' atoms cross has 33% as many as in the lower crystal, counting a bond as fading from 2.8 to 3.13 Å. Other forms, in r²SCAN: 0.574 (0.01 J/m² higher) and 0.654 (0.02 J/m² higher).", "r²SCAN": 0.619, "PBEsol": 0.566, "LAK": 0.677, "PBEsol+SOC": 0.648}, {"member": "about 12 C atoms per nm²", "note": "It has 12.1 per nm². From the bottom up, the repeat's layers of atoms around the C are 9 Ir / 9 Ir / 1 C / 6 C / 9 Ir / 9 Ir, with 2.3, 1.2, 0.8, 1.3 and 2.3 Å between their mean heights. One plane there is crossed by no bond of under 3.13 Å between the leads' atoms. Other forms, in r²SCAN: 1.21 (0.00 J/m² higher) and 1.08 (0.01 J/m² higher).", "r²SCAN": 1.36, "PBEsol": 1.27, "LAK": 1.5, "PBEsol+SOC": 1.29}], "agreement": {"margin": 0.02, "all methods": {"on_each_member's_sign": {"agree": 3, "disagree": 0}, "on_each_pair's_order": {"agree": 3, "disagree": 0}}, "PBEsol against r²SCAN": {"on_each_member's_sign": {"agree": 3, "disagree": 0}, "on_each_pair's_order": {"agree": 3, "disagree": 0}, "mean_difference": -0.049, "mean_absolute_difference_as_percent_of_the_mean_size": 6.9, "mean_absolute_difference_in_changes_between_members_as_percent_of_their_mean_size": 7.2}, "LAK against r²SCAN": {"on_each_member's_sign": {"agree": 3, "disagree": 0}, "on_each_pair's_order": {"agree": 3, "disagree": 0}, "mean_difference": 0.0683, "mean_absolute_difference_as_percent_of_the_mean_size": 9.6, "mean_absolute_difference_in_changes_between_members_as_percent_of_their_mean_size": 11.1}, "PBEsol+SOC against r²SCAN": {"on_each_member's_sign": {"agree": 3, "disagree": 0}, "on_each_pair's_order": {"agree": 3, "disagree": 0}, "mean_difference": -0.00833, "mean_absolute_difference_as_percent_of_the_mean_size": 5.4, "mean_absolute_difference_in_changes_between_members_as_percent_of_their_mean_size": 8.3}}}, {"quantity": "the least work of separation that was found, with the foreign atoms free to take either face, in J/m²", "methods_and_checks": ["Plane-wave DFT, at 0 K, with the other methods as single points. A join with foreign atoms is in the lowest form that was found with the conductors' faces free to rearrange, and not as a process would leave it. Leads of one conductor are aligned or twinned, so their clean join has no ordinary grain boundary and little or no resistance, whereas two conductors' has its own. Its values can differ twofold between nearly tied forms, or between repeats. The work of separation is the least that was found for a cut at the join, with the foreign atoms free to take any place on either face, so a fast crack may need more. The leads' atoms only relax after each such move, though that can rebuild a face. None comes from or goes to the bulk on parting, so the faces keep any vacancies of the join. Works of adhesion missed our lab check, on 12 similar pairs, nearly all with Cu. Clean cells at 0 K differed from the measurements, most of which were made hot, by 99% of their size on average (10 too high)."], "members": [{"member": "about 3 C atoms per nm²", "note": "It has 3.5 per nm². From the bottom up, the repeat's layers of atoms around the C are 9 Ir / 9 Ir / 8 Ir + 2 C (over 0.8 Å) / 9 Ir / 9 Ir, with 2.2, 2.3, 2.2 and 2.2 Å between their mean heights. Those foreign atoms have 1 bond to each other. The plane there that the fewest bonds between the leads' atoms cross has 89% as many as in the lower crystal, counting a bond as fading from 2.8 to 3.13 Å.", "r²SCAN": 4.46, "PBEsol": 4.87, "RPBE": 3.6}, {"member": "about 7.5 C atoms per nm²", "note": "It has 6.9 per nm². From the bottom up, the repeat's layers of atoms around the C are 9 Ir / 9 Ir / 4 C / 9 Ir / 9 Ir, with 2.2, 1.4, 1.4 and 2.2 Å between their mean heights. The plane there that the fewest bonds between the leads' atoms cross has 33% as many as in the lower crystal, counting a bond as fading from 2.8 to 3.13 Å.", "r²SCAN": 3.53, "PBEsol": 3.88, "RPBE": 2.69}, {"member": "about 12 C atoms per nm²", "note": "It has 12.1 per nm². From the bottom up, the repeat's layers of atoms around the C are 9 Ir / 9 Ir / 1 C / 6 C / 9 Ir / 9 Ir, with 2.3, 1.2, 0.8, 1.3 and 2.3 Å between their mean heights. One plane there is crossed by no bond of under 3.13 Å between the leads' atoms.", "r²SCAN": 3.09, "PBEsol": 3.3, "RPBE": 2.27}], "agreement": {"margin": 0.05, "all methods": {"on_each_member's_sign": {"agree": 3, "disagree": 0}, "on_each_pair's_order": {"agree": 3, "disagree": 0}}, "PBEsol against r²SCAN": {"on_each_member's_sign": {"agree": 3, "disagree": 0}, "on_each_pair's_order": {"agree": 3, "disagree": 0}, "mean_difference": 0.323, "mean_absolute_difference_as_percent_of_the_mean_size": 8.8, "mean_absolute_difference_in_changes_between_members_as_percent_of_their_mean_size": 14.6}, "RPBE against r²SCAN": {"on_each_member's_sign": {"agree": 3, "disagree": 0}, "on_each_pair's_order": {"agree": 3, "disagree": 0}, "mean_difference": -0.84, "mean_absolute_difference_as_percent_of_the_mean_size": 22.7, "mean_absolute_difference_in_changes_between_members_as_percent_of_their_mean_size": 2.9}}}]}